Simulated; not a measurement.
{"formula": "Li2V2Se3S", "space_group": "P3m1", "property": "magnetic ground state among collinear orders", "method": {"name": "r²SCAN", "program": "dft", "known_error": "On insulators without a U in our tests, it told rightly whether a magnet has a net moment or is an antiferromagnet in 124 of 135, missed measured ordered moments by 0.4 μB on average, and gave an order to 9 of 22 that really have none. Its competing phases and elements may have used any of our builds. Put on one zero, their energies agreed within 0.13 meV per atom in nine of ten, but about one magnetic run in fifty ended in another state."}, "notes": ["The moments are spins alone, and a site's is that within a sphere whose radius is about 0.4 of its atom's shortest bond.", "A label such as V1 counts that element's sites, in the structure's order."], "caution": "Some of these results are doubtful; see the notes after them.", "structure": {"cell": {"a": 3.464, "c": 13.176}, "sites": [["Li", "1a", 0, 0, 0], ["Li", "1a", 0, 0, 0.4911], ["V", "1a", 0, 0, 0.2322], ["V", "1a", 0, 0, 0.7433], ["Se", "1b", "1/3", "2/3", 0.624], ["Se", "1b", "1/3", "2/3", 0.8621], ["Se", "1c", "2/3", "1/3", 0.3529], ["S", "1c", "2/3", "1/3", 0.1236]], "relaxed_in": "r²SCAN", "starting_structure": "a calculated one from the Open Quantum Materials Database"}, "values": {"magnetic_order": "antiferromagnetic", "kind_of_order_is_decided_in_this_method": true, "net_moment_μB_per_formula_unit": 0.0, "site_moments_μB": {"V1": [1.51, -1.51], "V2": [1.54, -1.54], "Se1": [0.03, -0.03], "Se2": [0.03, -0.03], "Se3": [0.03, -0.03]}, "list_of_orders": [{"order": "the ground state's order (spins opposed in 2/3 of the V1–V1 pairs at 3.46 Å, 2/3 of the V2–V2 pairs at 3.46 Å, 1/3 of the V1–V1 pairs at 6.00 Å and none of the V1–V2 pairs at 6.44 Å)", "energy_meV_per_magnetic_atom": -254}, {"order": "spins opposed in 2/3 of the V1–V1 pairs at 3.46 Å, 2/3 of the V2–V2 pairs at 3.46 Å, 2/3 of the V1–V1 pairs at 6.00 Å and all of the V1–V2 pairs at 6.44 Å", "energy_meV_per_magnetic_atom": -214}, {"order": "spins opposed in 2/3 of the V1–V1 pairs at 3.46 Å, 2/3 of the V2–V2 pairs at 3.46 Å, 2/3 of the V1–V1 pairs at 6.00 Å and none of the V1–V2 pairs at 6.44 Å", "energy_meV_per_magnetic_atom": -214}, {"order": "parallel spins (1.9 μB on V)", "energy_meV_per_magnetic_atom": 0}]}, "ground_state": {"method": "r²SCAN", "program": "dft", "energy_above_hull_meV_per_atom": 59}, "notes_on_the_results": {"notes": ["By their coarse meshes of k-points, the list's energies can be several meV off.", "Spins are opposed in 2/3 of the V1–V1 pairs at 3.46 Å and in 2/3 of the V2–V2 pairs at 3.46 Å.", "This is the lowest state found from 19 collinear starts. The list's distances and energies, per V, are from rougher runs with fewer k-points, on one structure close to the final one. With the two compared states relaxed and with the full k-points, this state lies 188 meV per V below the state without moments. The list leaves out further states, from −139 up.", "By our own fit to the orders' energies, the V1–V1 pairs at 3.46 Å favour opposed spins, yet this order has 1/3 of them parallel. So a non-collinear order, which this search leaves out, is likely to be lower.", "In its magnetic order, a distortion shifts atoms by up to 0.02 Å, which is averaged out in the structure that is given.", "Calculated moments can open a gap as narrow as this crystal's in one that is really a metal, as r²SCAN's do in TaSe₂, though a real gap may also be wider."]}}